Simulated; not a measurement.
{"formula": "SbO2", "space_group": "Pna2_1", "property": "relaxed structure and ground state", "method": {"name": "PBE0", "program": "dft", "in_general": "The crystal is relaxed with density functional theory in a plane-wave PAW code, using PBE0, a hybrid functional with a quarter of exact exchange, with spin. DFT starts from a learned potential's guess (PET-MAD or PET-OMat) where that lies near the starting structure, and from the starting structure too where the guess goes far. A few collinear magnetic orders are tried wherever a moment survives, and the relaxation keeps the starting symmetry unless such an order lowers it. All this is at 0 K, for perfectly ordered crystals, without zero-point energy, spin–orbit coupling, a Hubbard U or long-range dispersion forces. Here r²SCAN relaxes each crystal first and searches its magnetic orders. PBE0 then relaxes it again on a coarser k-mesh, and its energy is corrected to the usual mesh by the change that r²SCAN shows between the two. In HSE06, where we tested it, that leaves an error of about 2 meV per atom in an insulator, and up to 20 in a metal. Where both functionals give a crystal no moments and a gap of over 0.15 eV, and r²SCAN shows that the coarser mesh displaces its structure, that is corrected in the same way.", "caveats": ["Here k is in the reciprocal axes of the conventional cell. PBE0 is meant for wide gaps. In our tests, those that it put under 5 eV were 0.5 eV too wide on average, though ZnO's and AgCl's were a little too narrow.", "This is the usual orthorhombic Sb₂O₄. An early report has it as cubic."]}, "values": {"volume_Å3_per_atom": 13.01, "density_g_per_cm3": 6.54, "formation_energy_eV_per_atom": -1.352, "band_gap_eV": 4.06, "least_direct_gap_eV": 4.08, "magnetic_order": "none"}, "structure": {"cell": {"a": 5.456, "b": 4.837, "c": 11.828}, "sites": [["Sb", "4a", 0.0213, 0.0402, 0], ["Sb", "4a", 0.1319, 0.5008, 0.2486], ["O", "4a", 0.0798, 0.7958, 0.8052], ["O", "4a", 0.1524, 0.6662, 0.4061], ["O", "4a", 0.1473, 0.2915, 0.693], ["O", "4a", 0.1805, 0.3391, 0.0945]], "relaxed_in": "PBE0", "starting_structure": "a measured one from the Crystallography Open Database", "before_relaxation": {"space_group": "Pna2_1", "cell": {"a": 5.434, "b": 4.809, "c": 11.779}, "sites": [["Sb", "4a", 0.0225, 0.0358, 0], ["Sb", "4a", 0.1273, 0.5008, 0.2483], ["O", "4a", 0.0822, 0.7979, 0.8052], ["O", "4a", 0.1482, 0.668, 0.4076], ["O", "4a", 0.1512, 0.2946, 0.6912], ["O", "4a", 0.1825, 0.3428, 0.0952]]}}, "measured": ["Measured at an unlisted temperature: a = 5.434 Å, b = 4.809 Å and c = 11.779 Å (Amador et al., Inorganic Chemistry, 1988; COD 9012516). The relaxed volume is 1.4% larger. In the measured cell, the relaxed fractional coordinates put every atom within 0.04 Å of its measured place."], "notes_on_the_results": {"notes": ["Relaxed SbO₂: space group Pna2_1, 24 atoms in the primitive cell, 13.01 Å³ per atom, 6.54 g/cm³", "Neighbours: Sb1 has 5 O (4 at 2.02 to 2.25 and 1 at 2.61 Å) [1 more O at 2.94 Å]. Sb2 has 6 O at 1.94 to 2.03 Å [SbO₆ octahedron, angles 81 to 99°]. O1 has 3 Sb (1 at 1.96, 1 at 1.98 and 1 at 2.61 Å, the nearest two 136° apart). O2 has 3 Sb (1 at 2.03, 1 at 2.04 and 1 at 2.19 Å). O3 has 2 Sb at 1.94 and 1.97 Å (138° apart). O4 has 3 Sb (1 at 2.00, 1 at 2.02 and 1 at 2.25 Å). The shortest Sb–Sb distance is 3.40 Å.", "Formation energy: −1.352 eV per atom, from rhombohedral Sb (space group R-3m) and O₂ molecules.", "Magnetism: no moments.", "r²SCAN had relaxed the crystal to 13.04 Å³ per atom.", "Band gap (PBE0): 4.06 eV, indirect, from Γ to a point near k = (0, 0, 0.33). At their nearest, the two edges' k-points lie 0.18 Å⁻¹ apart. The least direct gap is 4.08 eV, at a point near k = (0, 0, 0.33). On this structure r²SCAN's gap is 2.67 eV, and its least direct gap is 2.70 eV. Here k is in the reciprocal axes of the conventional cell. PBE0 is meant for wide gaps. In our tests, those that it put under 5 eV were 0.5 eV too wide on average, though ZnO's and AgCl's were a little too narrow."]}, "run_times": {"this_calculation": ["r²SCAN single point, 4 runs (24 atoms): from 8 s (18 k-points) to 47 s (32 k-points, spin-polarised) on 4 vCPUs, summing to 2.0 min.", "r²SCAN relaxation (24 atoms, 32 k-points, 6 steps): 10 s on 16 vCPUs (AMD EPYC).", "PBE0 relaxation (24 atoms, 18 k-points, 5 steps): 46 s on 16 vCPUs (AMD EPYC).", "r²SCAN single point with band energies (24 atoms, 32 k-points, bands at 70 k-points): 11 s on 16 vCPUs (AMD EPYC).", "r²SCAN single point with band energies (24 atoms, 32 k-points, bands at 13 k-points): 15 s on 4 vCPUs (AMD EPYC).", "PBE0 single point with band energies (24 atoms, 36 k-points, bands at 1 k-point): 72 s on 16 vCPUs (AMD EPYC).", "Together these used 46 vCPU-minutes."]}}